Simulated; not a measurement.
{"formula": "Zn3Mn2Ta6O20", "space_group": "P1", "property": "refractive index and optical absorption", "method": {"name": "r²SCAN+U by independent particles, moved to HSE06's gap, without excitons, local fields, phonons or spin–orbit coupling", "program": "dft", "known_error": "We have no test on magnets, and in our tests on 54 other crystals with direct gaps over 1.2 eV, it missed the refractive index measured below the gap by 3% on average."}, "notes": ["In a magnet one shift for all transitions is crude, and those within an ion's own shell, which colour many such crystals, are missing.", "The onsets share the error of HSE06's gap. In our tests on 44 magnetic insulators of 3d metals, HSE06 missed the measured gap, mostly an edge of absorption, by 0.7 eV on average, and was usually too wide.", "Coordinates of k are in the reciprocal axes of the conventional cell.", "The remaining notes are on the crystal's structure and ground state.", "In our tests on oxides of divalent Mn or Ni, the gap in r²SCAN with a U was mostly too narrow, by up to 1.8 eV.", "r²SCAN+U can choose the wrong magnetic order, or give one to a crystal that really has none."], "structure": {"cell": {"a": 7.141, "b": 7.206, "c": 7.654, "alpha": 75.65, "beta": 76.04, "gamma": 85.97}, "sites": [["Zn", "1a", 0, 0, 0], ["Zn", "1a", 0.2492, 0.7623, 0.7528], ["Zn", "1a", 0.7118, 0.2996, 0.7733], ["Mn", "1a", 0.1231, 0.6484, 0.246], ["Mn", "1a", 0.5971, 0.1736, 0.2454], ["Ta", "1a", 0.0724, 0.131, 0.3859], ["Ta", "1a", 0.2538, 0.3216, 0.6322], ["Ta", "1a", 0.4363, 0.9669, 0.0034], ["Ta", "1a", 0.5779, 0.6194, 0.3914], ["Ta", "1a", 0.7721, 0.8178, 0.6222], ["Ta", "1a", 0.9139, 0.4864, 0.0053], ["O", "1a", 0.0457, 0.8799, 0.5973], ["O", "1a", 0.0541, 0.371, 0.2066], ["O", "1a", 0.1551, 0.482, 0.8056], ["O", "1a", 0.1653, 0.9814, 0.1994], ["O", "1a", 0.2568, 0.0838, 0.8165], ["O", "1a", 0.3007, 0.5655, 0.426], ["O", "1a", 0.3247, 0.1761, 0.4256], ["O", "1a", 0.3334, 0.7333, 0.9899], ["O", "1a", 0.485, 0.2229, 1.0012], ["O", "1a", 0.5109, 0.7732, 0.5891], ["O", "1a", 0.5372, 0.3761, 0.5964], ["O", "1a", 0.5547, 0.8615, 0.2101], ["O", "1a", 0.6627, 0.9674, 0.802], ["O", "1a", 0.675, 0.4723, 0.2071], ["O", "1a", 0.7759, 0.5745, 0.8033], ["O", "1a", 0.8012, 0.0619, 0.4176], ["O", "1a", 0.8352, 0.6708, 0.4194], ["O", "1a", 0.8537, 0.2237, 1.0002], ["O", "1a", 0.9602, 0.74, 0.013], ["O", "1a", 0.9974, 0.2764, 0.5966]], "relaxed_in": "r²SCAN+U (U = 1.7 eV on Mn)", "starting_structure": "a calculated one from the Materials Project"}, "values": {"refractive_index_at_long_wavelengths": 2.12, "electronic_permittivity": 4.48, "refractive_index_at_589_nm": 2.18, "refractive_index_at_589_nm_by_polarisation": {"at 33° from a": 2.14, "at 21° from c": 2.16, "at 26° from b": 2.24}, "birefringence_at_long_wavelengths": 0.095, "birefringence_at_589_nm": 0.101, "abbe_number": 25, "onset_of_direct_absorption_at_1_per_μm_eV": 3.71, "onset_above_band_gap_eV": 0.69, "onset_of_direct_absorption_at_10_per_μm_eV": 4.52, "direct_absorption_at_589_nm_per_μm": 0, "efficiency_of_an_ideal_solar_cell_0.5_μm_thick_by_direct_absorption_percent": 1.2}, "ground_state": {"method": "r²SCAN+U", "program": "dft", "energy_above_hull_meV_per_atom": 52, "magnetic_order": "ferrimagnetic"}, "notes_on_the_results": {"notes": ["Every transition is moved up by 0.92 eV, which makes the least direct gap 3.03 eV, as in HSE06. That is also its band gap, to within 0.02 eV. The calculated cell is nearly 2 copies of a smaller one, whose bands it folds together, so the least direct gap here may be an indirect gap of that smaller cell.", "The transition across r²SCAN+U's least direct gap, at the zone-boundary point k = (0, 0, 0.5) in this cell's folded zone, is weak: its Kane energy 2|p|²/m is 0.01 eV, as a mean over polarisations. The first transition at that point whose mean Kane energy is 1 eV or more lies 2.29 eV higher.", "Direct absorption that is under 1 per μm, but can still matter in a thick piece, begins at the least direct gap of 3.03 eV.", "Some polarisation reaches 1 per μm at 3.41 eV, and at 4.02 eV all of them do, a spread of 0.60 eV. The first polarisation lies at 26° from c and the last at 52° from c, 33° apart. In between, the strongest absorption falls back to 1.1 per μm, at 3.62 eV.", "Up to 10 eV, the mean ε₂, smoothed by 0.1 eV, has a peak of 6.2 at 6.5 eV.", "Sunlight (AM1.5G) offers 1.7 mA/cm² above the band gap of 3.02 eV, of which a film 500 nm thick on a mirror, with no reflection at its front, absorbs 0.5. With only the radiative loss of a perfect absorber with that gap, a film's efficiency would be 1.2%.", "The remaining notes are on the crystal's structure and ground state.", "Its opposed Mn moments are equal, as in an antiferromagnet, and it counts as ferrimagnetic only because no symmetry relates their sites."]}, "run_times": {"this_property": ["HSE06 single point with band energies (31 atoms, 18 k-points, bands at 7 k-points, spin-polarised): 2.9 min on 16 vCPUs (AMD EPYC).", "r²SCAN+U single point with independent-particle optics (31 atoms, 120 k-points, 60-point k-mesh for the optics, 256 bands, k·p interpolation between the k-points, spin-polarised): 4.5 min on 16 vCPUs (AMD EPYC).", "r²SCAN+U single point with independent-particle optics (31 atoms, 120 k-points, 1 k-point for the optics, 83 empty bands, spin-polarised): 3.1 min on 16 vCPUs (AMD EPYC).", "Together these used 2.8 vCPU-hours."]}}